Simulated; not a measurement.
{"material": "CuAl on CdSe(10-10)", "family": "metallic compounds on III–V and II–VI semiconductors", "design": {"semiconductor": "CdSe", "face": "(10-10)", "contact": "CuAl"}, "name": "CuAl on CdSe(10-10)", "semiconductor": "CdSe", "semiconductor_face": "(10-10)", "contact": "CuAl", "contact_structure": "relaxed from COD 9017528", "contact_space_group": "C2/m", "spin": "none, so any magnetic order is left out", "terminating_element": null, "segregated_element": null, "method": "Periodic cells of alternating semiconductor and contact, each with two interfaces and its own orientation of the contact, which takes the strain. The learned potential PET-MAD chose each cell's endings and arrangement. Our DFT code then relaxed all but the semiconductor's middle in r²SCAN (PAW, 480 eV). A barrier joins r²SCAN's Fermi level to the bulk's HSE06 band edges through the electrostatic potential in that middle, with spin–orbit coupling in the valence edge. It and the interface energy are means of the cell's two interfaces. The interface energy is against the bulk semiconductor and the strained contact, whose strain energy is the learned potential's, at the chemical potentials given, which are in the middle of any range that is left free, and against the pure element for any added atoms. That with no reservoir has each cell at the potentials that favour it least, of those that the two crystals allow. A relaxation has settled once its forces are under 0.12 eV/Å and the next step promises under 0.03 eV, or once they are under 0.35 eV/Å and two steps have gained under 0.03 eV.", "check_against_measurements": {"summary": "This method failed its comparison with measurements on such contacts. Against 47 published barriers of cleanly laid contacts on III–V crystals, nearly all pure metals and two on an antimony-covered face, it was 0.30 eV off (root mean square), and 0.19 eV too low on average. The difference between two contacts on one crystal was 0.22 eV off, which is worse than the 0.17 eV of predicting none, though the difference between two semiconductors under one metal did beat that. These compounds, the ordered alloys and interface energies are unchecked. So these values are this method's, and aren't known to be a real contact's.", "properties": {}}, "notes": ["every interface is clean and at 0 K; the search lets the outer 3 to 4 Å of each crystal mix, which for a reactive metal can take up most or all of the contact, as that may be only 11 Å thick", "the search is short and can miss the lowest arrangement, and the barriers have no image lowering or band bending", "the k-mesh is shifted to leave out the zone's centre, so states at a band's very edge aren't sampled; a negative barrier means that the Fermi level lies in the band, and its size is rough", "VASP supplied the band edges' small steps from the k-mesh to the true extrema, and the spin–orbit shift", "the comparison with measurements above has no II–VI crystal; in a separate one, electron barriers on ZnS, ZnTe and CdTe were nearly 0.4 eV too low"], "caution": "Some of these results are doubtful; see the notes after them.", "electron_barrier_eV": -0.24, "hole_barrier_eV": 1.66, "hse06_band_gap_eV": 1.41, "interface_energy_J_per_m2": 0.65, "interface_energy_with_no_reservoir_J_per_m2": 1.24, "values_are": "means over the cells", "cells_without_a_result": 0, "barrier_standard_error_eV": 0.2, "barrier_standard_error_is": "from the difference between a cell's two interfaces", "chemical_potentials_against_the_elements_eV": {"Cd": -0.76, "Se": -0.76, "Cu": -0.24, "Al": -0.24}, "cells": [{"contact_face": "(201)", "contact_strains_percent": [3.4, -3.5], "area_angstrom2": 92.4, "formula": "Al51Cd39Cu48Se43", "electron_barrier_eV": -0.2, "hole_barrier_eV": 1.62, "interface_energy_J_per_m2": 0.86, "k_mesh": [4, 2, 1], "largest_force_eV_per_angstrom": 0.052, "relaxation_settled": true, "thickest_mixed_layer_angstrom": 2.3, "contact_atoms": 99, "contact_atoms_over_3.6_angstrom_from_the_semiconductors": 74, "structure_from_the_learned_potential": {"lattice_angstrom": [[4.346, 7.089, 0.0], [-8.692, 7.089, 0.0], [-1.191, -1.931, 41.104]], "species": ["Al", "Al", "Cu", "Cu", "Cu", "Cu", "Al", "Al", "Cu", "Cu", "Cu", "Cu", "Al", "Al", "Al", "Al", "Al", "Cu", "Cu", "Al", "Cu", "Cu", "Al", "Se", "Cd", "Cd", "Se", "Se", "Se", "Al", "Se", "Cd", "Cd", "Se", "Se", "Cd", "Se", "Cd", "Se", "Se", "Cd", "Cd", "Cd", "Se", "Cd", "Se", "Cd", "Se", "Cd", "Se", "Cd", "Se", "Cd", "Se", "Cd", "Se", "Cd", "Se", "Cd", "Se", "Cd", "Se", "Cd", "Se", "Cd", "Se", "Cd", "Se", "Cd", "Se", "Cd", "Se", "Cd", "Se", "Cd", "Se", "Cd", "Se", "Cd", "Se", "Cd", "Se", "Cd", "Se", "Cd", "Se", "Cd", "Se", "Cd", "Se", "Cd", "Se", "Cd", "Se", "Se", "Cd", "Cd", "Se", "Cd", "Cd", "Se", "Se", "Se", "Se", "Se", "Cd", "Al", "Al", "Cu", "Al", "Cu", "Cu", "Al", "Cu", "Al", "Al", "Al", "Al", "Al", "Cu", "Cu", "Cu", "Cu", "Al", "Al", "Cu", "Cu", "Cu", "Al", "Al", "Cu", "Cu", "Cu", "Al", "Al", "Al", "Al", "Al", "Al", "Cu", "Cu", "Cu", "Cu", "Al", "Al", "Cu", "Cu", "Al", "Al", "Cu", "Cu", "Cu", "Cu", "Al", "Al", "Al", "Al", "Al", "Al", "Cu", "Cu", "Cu", "Cu", "Al", "Al", "Cu", "Cu", "Al", "Al", "Cu", "Cu", "Cu", "Cu", "Al", "Al", "Al", "Al", "Al", "Al", "Cu", "Cu"], "cartesian_positions_angstrom": [[-2.048, 10.625, -17.066], [-4.19, 7.119, -17.073], [-1.704, 8.062, -17.058], [-3.947, 4.538, -17.069], [-6.391, 8.232, -16.574], [-4.254, 11.819, -16.508], [0.066, 2.402, -15.939], [2.137, 5.816, -15.92], [1.732, 8.476, -15.874], [-0.392, 4.91, -15.878], [-2.63, 6.137, -15.455], [-0.443, 9.734, -15.436], [-7.1, 6.299, -15.142], [-2.443, 3.701, -15.169], [-5.02, 9.874, -15.096], [-0.26, 7.218, -14.978], [-2.642, 8.536, -14.727], [-4.853, 7.4, -14.719], [-2.691, 10.965, -14.701], [-4.75, 4.95, -14.339], [-6.974, 8.74, -14.241], [-5.017, 12.149, -14.129], [1.2, 4.081, -14.069], [-0.355, 0.477, -13.797], [-0.122, 7.299, -12.323], [-4.414, 7.318, -12.195], [-4.276, 4.526, -11.89], [0.136, 4.524, -11.897], [-4.395, 11.711, -11.736], [4.273, 7.039, -11.476], [-2.239, 8.038, -10.759], [-2.074, 3.485, -10.759], [-2.097, 10.68, -10.698], [-6.673, 7.923, -10.604], [2.176, 7.892, -10.636], [-6.563, 10.622, -10.497], [-2.163, 4.414, -8.257], [-2.185, 7.089, -8.247], [-2.167, 11.481, -8.162], [2.181, 4.408, -8.042], [2.133, 7.066, -8.057], [-6.544, 7.035, -8.049], [0.031, 10.651, -6.897], [-0.052, 7.978, -6.918], [-4.305, 10.59, -6.857], [-4.337, 7.936, -6.928], [-0.054, 3.558, -6.876], [-0.029, 0.892, -6.891], [0.0, 7.088, -4.391], [0.0, 4.424, -4.391], [-4.346, 7.088, -4.391], [-4.346, 4.424, -4.391], [-4.346, 14.177, -4.391], [-4.346, 11.513, -4.391], [-2.173, 3.544, -3.136], [2.173, 7.968, -3.136], [-2.173, 10.633, -3.136], [-2.173, 7.968, -3.136], [-6.519, 10.633, -3.136], [-6.519, 7.968, -3.136], [2.173, 7.088, -0.627], [2.173, 4.424, -0.627], [-2.173, 7.088, -0.627], [-2.173, 4.424, -0.627], [-6.519, 7.088, -0.627], [-2.173, 11.513, -0.627], [0.0, 3.544, 0.627], [0.0, 0.879, 0.627], [0.0, 10.633, 0.627], [0.0, 7.968, 0.627], [-4.346, 10.633, 0.627], [-4.346, 7.968, 0.627], [-4.346, 14.177, 3.136], [-4.346, 11.513, 3.136], [0.0, 7.088, 3.136], [0.0, 4.424, 3.136], [-4.346, 7.088, 3.136], [-4.346, 4.424, 3.136], [-6.519, 10.633, 4.391], [-6.519, 7.968, 4.391], [-2.173, 3.544, 4.391], [2.173, 7.968, 4.391], [-2.173, 10.633, 4.391], [-2.173, 7.968, 4.391], [-6.526, 6.993, 6.82], [-2.073, 11.441, 6.962], [2.174, 7.141, 6.892], [2.136, 4.456, 6.919], [-2.177, 7.019, 6.84], [-2.15, 4.362, 6.976], [-4.348, 10.607, 7.986], [-4.367, 7.965, 8.008], [0.028, 3.46, 8.17], [-0.047, 7.889, 8.13], [0.058, 0.825, 8.127], [-4.262, 3.447, 8.334], [-4.332, 7.043, 10.441], [-4.429, 11.518, 10.548], [0.151, 7.032, 10.636], [4.301, 7.063, 10.67], [-4.056, 4.484, 10.831], [0.342, 4.392, 11.007], [2.242, 8.562, 11.121], [-2.204, 8.249, 11.491], [-6.481, 8.323, 11.637], [-2.087, 10.968, 11.714], [-6.208, 10.816, 12.151], [-0.813, 4.882, 13.205], [-3.218, 3.913, 13.334], [1.439, 8.451, 13.333], [-0.989, 7.388, 13.407], [-3.209, 8.63, 13.822], [-5.53, 7.52, 13.862], [-5.463, 5.09, 13.955], [2.972, 5.347, 14.239], [-3.313, 11.06, 14.203], [0.723, 1.736, 14.339], [-3.121, 6.186, 14.338], [-0.827, 9.709, 14.396], [-5.608, 9.961, 14.637], [-7.775, 6.392, 14.727], [0.808, 4.065, 14.987], [3.024, 7.625, 15.057], [-1.69, 3.104, 15.098], [0.483, 6.589, 15.09], [-1.761, 7.816, 15.76], [-3.932, 4.295, 15.785], [-6.446, 8.017, 16.236], [-3.964, 8.99, 16.183], [-6.168, 5.425, 16.297], [-4.332, 11.566, 16.336], [2.102, 5.714, 16.718], [-0.106, 2.185, 16.79], [-2.7, 5.982, 17.158], [-0.533, 9.528, 17.174], [-0.208, 4.619, 17.128], [1.959, 8.161, 17.143], [-6.412, 10.342, 17.193], [-4.217, 13.908, 17.231], [-2.476, 3.504, 17.637], [-0.308, 7.043, 17.629], [-4.716, 4.738, 18.137], [-2.565, 8.289, 18.101], [-5.132, 7.341, 18.167], [-2.979, 10.856, 18.208], [-5.177, 12.05, 18.675], [-7.331, 8.512, 18.664], [-0.842, 2.569, 19.195], [1.333, 6.109, 19.178], [-1.22, 5.162, 19.25], [0.945, 8.708, 19.241], [-3.456, 6.399, 19.694], [-1.283, 9.938, 19.701], [-3.964, 13.769, 20.081], [-6.135, 10.223, 20.082], [-5.786, 5.308, 20.155], [-3.609, 8.849, 20.158], [-3.256, 3.928, 20.226], [-1.091, 7.471, 20.22], [-3.77, 11.302, 20.624], [-5.931, 7.759, 20.606], [2.693, 5.432, 21.088], [0.543, 1.888, 21.066], [2.311, 8.012, 21.135], [0.142, 4.482, 21.158], [-2.05, 5.633, 21.649], [0.12, 9.18, 21.619], [-2.077, 10.374, 22.127], [-4.237, 6.833, 22.126], [-6.844, 5.886, 22.178], [-4.682, 9.417, 22.194], [3.965, 7.09, 22.68], [1.798, 3.544, 22.685], [-0.829, 7.367, 23.096], [-3.031, 3.79, 23.11], [1.699, 5.954, 23.234], [-0.502, 2.449, 23.144], [-4.497, 11.706, 23.174], [-6.68, 8.176, 23.18], [-0.654, 4.889, 23.604], [1.549, 8.404, 23.531]]}, "structure_relaxed_in_r2scan": {"lattice_angstrom": [[4.346, 7.089, 0.0], [-8.692, 7.089, 0.0], [-1.185, -1.979, 41.129]], "species": ["Al", "Al", "Cu", "Cu", "Cu", "Cu", "Al", "Al", "Cu", "Cu", "Cu", "Cu", "Al", "Al", "Al", "Al", "Al", "Cu", "Cu", "Al", "Cu", "Cu", "Al", "Se", "Cd", "Cd", "Se", "Se", "Se", "Al", "Se", "Cd", "Cd", "Se", "Se", "Cd", "Se", "Cd", "Se", "Se", "Cd", "Cd", "Cd", "Se", "Cd", "Se", "Cd", "Se", "Cd", "Se", "Cd", "Se", "Cd", "Se", "Cd", "Se", "Cd", "Se", "Cd", "Se", "Cd", "Se", "Cd", "Se", "Cd", "Se", "Cd", "Se", "Cd", "Se", "Cd", "Se", "Cd", "Se", "Cd", "Se", "Cd", "Se", "Cd", "Se", "Cd", "Se", "Cd", "Se", "Cd", "Se", "Cd", "Se", "Cd", "Se", "Cd", "Se", "Cd", "Se", "Se", "Cd", "Cd", "Se", "Cd", "Cd", "Se", "Se", "Se", "Se", "Se", "Cd", "Al", "Al", "Cu", "Al", "Cu", "Cu", "Al", "Cu", "Al", "Al", "Al", "Al", "Al", "Cu", "Cu", "Cu", "Cu", "Al", "Al", "Cu", "Cu", "Cu", "Al", "Al", "Cu", "Cu", "Cu", "Al", "Al", "Al", "Al", "Al", "Al", "Cu", "Cu", "Cu", "Cu", "Al", "Al", "Cu", "Cu", "Al", "Al", "Cu", "Cu", "Cu", "Cu", "Al", "Al", "Al", "Al", "Al", "Al", "Cu", "Cu", "Cu", "Cu", "Al", "Al", "Cu", "Cu", "Al", "Al", "Cu", "Cu", "Cu", "Cu", "Al", "Al", "Al", "Al", "Al", "Al", "Cu", "Cu"], "cartesian_positions_angstrom": [[-2.042, 10.63, -17.114], [-4.158, 7.145, -17.078], [-1.674, 8.075, -17.087], [-3.933, 4.559, -17.081], [-6.388, 8.24, -16.588], [-4.257, 11.84, -16.512], [0.03, 2.402, -15.962], [2.119, 5.869, -15.909], [1.696, 8.512, -15.946], [-0.376, 4.912, -15.863], [-2.612, 6.13, -15.478], [-0.446, 9.766, -15.472], [-7.088, 6.316, -15.12], [-2.412, 3.688, -15.168], [-4.996, 9.868, -15.124], [-0.221, 7.24, -14.97], [-2.628, 8.537, -14.79], [-4.84, 7.391, -14.739], [-2.667, 10.974, -14.756], [-4.723, 4.926, -14.34], [-6.939, 8.753, -14.26], [-4.988, 12.137, -14.135], [1.216, 4.068, -14.078], [-0.27, 0.468, -13.739], [-0.204, 7.258, -12.332], [-4.495, 7.37, -12.208], [-4.293, 4.57, -11.861], [0.126, 4.493, -11.89], [-4.406, 11.706, -11.711], [4.275, 7.029, -11.429], [-2.288, 8.029, -10.739], [-2.092, 3.469, -10.81], [-2.098, 10.666, -10.71], [-6.703, 7.92, -10.539], [2.164, 7.874, -10.626], [-6.573, 10.632, -10.491], [-2.165, 4.398, -8.263], [-2.192, 7.075, -8.272], [-2.165, 11.47, -8.145], [2.181, 4.417, -8.017], [2.127, 7.08, -8.078], [-6.545, 7.021, -8.031], [0.04, 10.642, -6.915], [-0.063, 7.969, -6.906], [-4.305, 10.579, -6.871], [-4.334, 7.926, -6.906], [-0.059, 3.554, -6.894], [-0.036, 0.89, -6.87], [0.0, 7.088, -4.391], [0.0, 4.424, -4.391], [-4.346, 7.088, -4.391], [-4.346, 4.424, -4.391], [-4.346, 14.177, -4.391], [-4.346, 11.513, -4.391], [-2.173, 3.544, -3.136], [2.173, 7.968, -3.136], [-2.173, 10.633, -3.136], [-2.173, 7.968, -3.136], [-6.519, 10.633, -3.136], [-6.519, 7.968, -3.136], [2.173, 7.088, -0.627], [2.173, 4.424, -0.627], [-2.173, 7.088, -0.627], [-2.173, 4.424, -0.627], [-6.519, 7.088, -0.627], [-2.173, 11.513, -0.627], [0.0, 3.544, 0.627], [0.0, 0.879, 0.627], [0.0, 10.633, 0.627], [0.0, 7.968, 0.627], [-4.346, 10.633, 0.627], [-4.346, 7.968, 0.627], [-4.346, 14.177, 3.136], [-4.346, 11.513, 3.136], [0.0, 7.088, 3.136], [0.0, 4.424, 3.136], [-4.346, 7.088, 3.136], [-4.346, 4.424, 3.136], [-6.519, 10.633, 4.391], [-6.519, 7.968, 4.391], [-2.173, 3.544, 4.391], [2.173, 7.968, 4.391], [-2.173, 10.633, 4.391], [-2.173, 7.968, 4.391], [-6.521, 6.994, 6.845], [-2.074, 11.444, 6.937], [2.181, 7.126, 6.912], [2.128, 4.449, 6.906], [-2.171, 6.997, 6.855], [-2.136, 4.345, 6.966], [-4.347, 10.621, 8.008], [-4.354, 7.976, 7.973], [0.033, 3.484, 8.255], [-0.041, 7.901, 8.097], [0.06, 0.845, 8.102], [-4.27, 3.463, 8.345], [-4.314, 7.072, 10.442], [-4.432, 11.528, 10.532], [0.142, 7.05, 10.634], [4.314, 7.073, 10.666], [-4.037, 4.511, 10.792], [0.34, 4.408, 11.003], [2.243, 8.552, 11.108], [-2.186, 8.293, 11.462], [-6.465, 8.346, 11.606], [-2.068, 11.032, 11.742], [-6.216, 10.822, 12.145], [-0.827, 4.869, 13.226], [-3.235, 3.931, 13.356], [1.452, 8.478, 13.34], [-1.01, 7.396, 13.394], [-3.233, 8.634, 13.83], [-5.568, 7.53, 13.844], [-5.473, 5.102, 13.983], [2.96, 5.351, 14.25], [-3.317, 11.06, 14.218], [0.69, 1.754, 14.367], [-3.141, 6.199, 14.336], [-0.816, 9.707, 14.406], [-5.611, 9.963, 14.607], [-7.772, 6.396, 14.718], [0.8, 4.075, 14.987], [3.013, 7.635, 15.054], [-1.689, 3.107, 15.112], [0.489, 6.588, 15.062], [-1.763, 7.819, 15.746], [-3.946, 4.305, 15.783], [-6.453, 8.019, 16.235], [-3.981, 9.0, 16.189], [-6.184, 5.437, 16.318], [-4.339, 11.569, 16.337], [2.106, 5.706, 16.724], [-0.089, 2.18, 16.808], [-2.7, 5.976, 17.172], [-0.525, 9.525, 17.197], [-0.205, 4.622, 17.132], [1.968, 8.153, 17.158], [-6.419, 10.343, 17.195], [-4.225, 13.904, 17.242], [-2.491, 3.506, 17.627], [-0.331, 7.048, 17.621], [-4.734, 4.734, 18.138], [-2.577, 8.29, 18.083], [-5.131, 7.327, 18.162], [-2.971, 10.854, 18.201], [-5.182, 12.049, 18.681], [-7.334, 8.509, 18.67], [-0.847, 2.578, 19.202], [1.316, 6.11, 19.176], [-1.217, 5.152, 19.257], [0.949, 8.699, 19.244], [-3.446, 6.39, 19.698], [-1.283, 9.921, 19.711], [-3.945, 13.754, 20.087], [-6.126, 10.208, 20.075], [-5.783, 5.289, 20.17], [-3.608, 8.84, 20.159], [-3.266, 3.924, 20.226], [-1.096, 7.467, 20.224], [-3.779, 11.293, 20.623], [-5.938, 7.753, 20.595], [2.682, 5.421, 21.075], [0.529, 1.879, 21.075], [2.32, 7.997, 21.128], [0.156, 4.468, 21.152], [-2.047, 5.627, 21.635], [0.124, 9.18, 21.608], [-2.077, 10.357, 22.135], [-4.242, 6.803, 22.13], [-6.811, 5.855, 22.21], [-4.674, 9.389, 22.215], [3.981, 7.06, 22.692], [1.803, 3.515, 22.702], [-0.829, 7.352, 23.064], [-3.004, 3.765, 23.109], [1.703, 5.929, 23.228], [-0.506, 2.422, 23.172], [-4.493, 11.68, 23.17], [-6.683, 8.15, 23.166], [-0.655, 4.873, 23.582], [1.525, 8.39, 23.513]]}}, {"contact_face": "(100)", "contact_strains_percent": [6.9, 3.5], "area_angstrom2": 61.6, "formula": "Al27Cd22Cu22Se29", "electron_barrier_eV": -0.28, "hole_barrier_eV": 1.69, "interface_energy_J_per_m2": 0.44, "rough_electron_barriers_at_the_semiconductors_upper_and_lower_faces_from_the_field_in_its_middle_eV": [-0.67, 0.11], "depth_of_the_deepest_atom_whose_bonding_differs_from_the_bulks_angstrom": 4.2, "k_mesh": [4, 4, 1], "largest_force_eV_per_angstrom": 0.095, "relaxation_settled": true, "thickest_mixed_layer_angstrom": 1.1, "contact_atoms": 49, "contact_atoms_over_3.6_angstrom_from_the_semiconductors": 34, "structure_from_the_learned_potential": {"lattice_angstrom": [[4.346, 7.089, 0.0], [-4.346, 7.089, 0.0], [1.92, 4.029, 37.097]], "species": ["Al", "Al", "Cu", "Cu", "Cu", "Cu", "Al", "Al", "Al", "Cu", "Cu", "Al", "Al", "Se", "Se", "Se", "Se", "Al", "Se", "Cd", "Se", "Cd", "Cd", "Se", "Cd", "Se", "Cd", "Se", "Cd", "Se", "Cd", "Se", "Cd", "Se", "Cd", "Se", "Cd", "Se", "Cd", "Se", "Cd", "Se", "Cd", "Se", "Cd", "Se", "Cd", "Se", "Cd", "Se", "Cd", "Se", "Cd", "Se", "Cd", "Cd", "Se", "Se", "Se", "Cd", "Cd", "Se", "Se", "Se", "Al", "Se", "Al", "Al", "Al", "Al", "Cu", "Cu", "Al", "Cu", "Al", "Cu", "Cu", "Al", "Al", "Cu", "Al", "Al", "Cu", "Cu", "Cu", "Cu", "Al", "Al", "Al", "Al", "Cu", "Cu", "Al", "Al", "Cu", "Cu", "Cu", "Cu", "Al", "Al"], "cartesian_positions_angstrom": [[0.116, 1.54, -15.212], [-0.058, 8.645, -15.177], [-2.151, 10.106, -14.441], [2.15, 10.147, -14.375], [0.006, 13.378, -14.338], [0.01, 6.273, -14.279], [2.217, 7.713, -13.911], [-2.153, 7.746, -13.567], [0.038, 3.777, -13.374], [2.18, 5.334, -13.354], [-2.213, 5.265, -13.23], [-0.051, 11.011, -13.195], [-0.0, 5.982, -11.762], [-2.134, 6.89, -11.24], [-0.075, 10.225, -10.975], [0.07, 3.6, -10.942], [2.161, 6.689, -10.898], [2.329, 4.27, -10.362], [-2.171, 4.252, -8.335], [2.135, 6.967, -8.035], [2.191, 4.311, -7.959], [-2.198, 6.752, -7.84], [-0.162, 3.542, -6.87], [-0.018, 0.853, -6.954], [0.173, 10.63, -6.867], [-0.034, 7.947, -6.941], [0.0, 14.177, -4.391], [0.0, 11.513, -4.391], [0.0, 7.088, -4.391], [0.0, 4.424, -4.391], [-2.173, 10.633, -3.136], [-2.173, 7.968, -3.136], [2.173, 10.633, -3.136], [2.173, 7.968, -3.136], [-2.173, 7.088, -0.627], [-2.173, 4.424, -0.627], [2.173, 7.088, -0.627], [2.173, 4.424, -0.627], [0.0, 10.633, 0.627], [0.0, 7.968, 0.627], [0.0, 3.544, 0.627], [0.0, 0.879, 0.627], [0.0, 7.088, 3.136], [0.0, 4.424, 3.136], [0.0, 14.177, 3.136], [0.0, 11.513, 3.136], [2.173, 10.633, 4.391], [2.173, 7.968, 4.391], [-2.173, 10.633, 4.391], [-2.173, 7.968, 4.391], [2.201, 7.13, 6.899], [2.182, 4.449, 6.889], [-2.213, 7.076, 6.873], [-2.045, 4.401, 6.925], [0.052, 10.462, 7.656], [0.134, 3.409, 8.204], [-0.03, 7.932, 8.16], [0.0, 0.755, 8.288], [-0.062, 4.49, 10.563], [-0.515, 7.082, 10.642], [4.263, 7.039, 10.863], [-0.478, 11.539, 11.601], [1.852, 7.641, 11.945], [-2.408, 8.221, 11.981], [1.642, 5.162, 12.104], [-1.836, 3.924, 13.194], [0.183, 11.892, 13.94], [0.068, 5.034, 14.202], [-2.417, 7.708, 14.376], [1.834, 7.614, 14.435], [-0.307, 2.148, 14.616], [-0.329, 9.268, 14.82], [1.882, 3.286, 15.26], [4.118, 6.785, 15.376], [1.887, 10.173, 15.456], [-0.308, 6.937, 15.595], [-0.261, 11.43, 16.399], [1.931, 5.875, 16.612], [-2.416, 5.885, 16.621], [-0.222, 4.38, 16.588], [-0.212, 1.912, 17.034], [-0.263, 9.024, 17.255], [1.955, 3.422, 17.769], [1.948, 10.565, 17.821], [-0.242, 13.743, 17.877], [-0.232, 6.633, 17.998], [1.982, 8.194, 18.7], [-2.461, 8.187, 18.753], [-0.232, 11.302, 19.1], [-0.213, 4.197, 19.14], [1.951, 5.734, 19.277], [-2.415, 5.725, 19.279], [4.124, 6.839, 20.258], [-0.232, 6.838, 20.347], [1.961, 3.338, 20.258], [1.933, 10.456, 20.313], [-2.408, 8.016, 21.285], [1.948, 8.015, 21.195], [-0.221, 2.41, 21.279], [-0.234, 9.564, 21.405]]}, "structure_relaxed_in_r2scan": {"lattice_angstrom": [[4.346, 7.089, 0.0], [-4.346, 7.089, 0.0], [1.888, 3.972, 37.066]], "species": ["Al", "Al", "Cu", "Cu", "Cu", "Cu", "Al", "Al", "Al", "Cu", "Cu", "Al", "Al", "Se", "Se", "Se", "Se", "Al", "Se", "Cd", "Se", "Cd", "Cd", "Se", "Cd", "Se", "Cd", "Se", "Cd", "Se", "Cd", "Se", "Cd", "Se", "Cd", "Se", "Cd", "Se", "Cd", "Se", "Cd", "Se", "Cd", "Se", "Cd", "Se", "Cd", "Se", "Cd", "Se", "Cd", "Se", "Cd", "Se", "Cd", "Cd", "Se", "Se", "Se", "Cd", "Cd", "Se", "Se", "Se", "Al", "Se", "Al", "Al", "Al", "Al", "Cu", "Cu", "Al", "Cu", "Al", "Cu", "Cu", "Al", "Al", "Cu", "Al", "Al", "Cu", "Cu", "Cu", "Cu", "Al", "Al", "Al", "Al", "Cu", "Cu", "Al", "Al", "Cu", "Cu", "Cu", "Cu", "Al", "Al"], "cartesian_positions_angstrom": [[0.084, 1.548, -15.213], [-0.053, 8.658, -15.132], [-2.158, 10.057, -14.421], [2.158, 10.085, -14.348], [0.014, 13.356, -14.338], [0.01, 6.271, -14.254], [2.216, 7.667, -13.836], [-2.185, 7.707, -13.547], [0.013, 3.761, -13.338], [2.17, 5.256, -13.445], [-2.203, 5.235, -13.24], [-0.034, 10.975, -13.175], [-0.012, 5.999, -11.744], [-2.122, 6.926, -11.184], [-0.065, 10.282, -10.914], [0.106, 3.618, -10.908], [2.132, 6.77, -10.846], [2.342, 4.33, -10.342], [-2.167, 4.261, -8.305], [2.118, 7.038, -8.096], [2.194, 4.362, -7.914], [-2.205, 6.811, -8.019], [-0.136, 3.533, -6.902], [-0.01, 0.852, -6.942], [0.156, 10.62, -6.895], [-0.059, 7.948, -6.924], [0.0, 14.177, -4.391], [0.0, 11.513, -4.391], [0.0, 7.088, -4.391], [0.0, 4.424, -4.391], [-2.173, 10.633, -3.136], [-2.173, 7.968, -3.136], [2.173, 10.633, -3.136], [2.173, 7.968, -3.136], [-2.173, 7.088, -0.627], [-2.173, 4.424, -0.627], [2.173, 7.088, -0.627], [2.173, 4.424, -0.627], [0.0, 10.633, 0.627], [0.0, 7.968, 0.627], [0.0, 3.544, 0.627], [0.0, 0.879, 0.627], [0.0, 7.088, 3.136], [0.0, 4.424, 3.136], [0.0, 14.177, 3.136], [0.0, 11.513, 3.136], [2.173, 10.633, 4.391], [2.173, 7.968, 4.391], [-2.173, 10.633, 4.391], [-2.173, 7.968, 4.391], [2.198, 7.134, 6.923], [2.187, 4.455, 6.875], [-2.209, 7.076, 6.893], [-2.033, 4.402, 6.914], [0.061, 10.492, 7.68], [0.149, 3.395, 8.226], [-0.026, 7.962, 8.138], [0.004, 0.746, 8.289], [-0.058, 4.561, 10.515], [-0.53, 7.149, 10.664], [4.271, 7.035, 10.923], [-0.482, 11.543, 11.613], [1.838, 7.667, 11.942], [-2.429, 8.291, 11.981], [1.635, 5.175, 12.103], [-1.817, 3.925, 13.204], [0.217, 11.9, 13.96], [0.102, 5.031, 14.201], [-2.454, 7.741, 14.393], [1.799, 7.633, 14.446], [-0.325, 2.161, 14.664], [-0.339, 9.295, 14.834], [1.851, 3.267, 15.311], [4.08, 6.802, 15.367], [1.872, 10.2, 15.461], [-0.351, 6.952, 15.583], [-0.284, 11.43, 16.389], [1.918, 5.88, 16.631], [-2.433, 5.89, 16.648], [-0.224, 4.377, 16.579], [-0.233, 1.919, 17.094], [-0.246, 9.024, 17.278], [1.961, 3.398, 17.779], [1.955, 10.527, 17.822], [-0.248, 13.736, 17.864], [-0.238, 6.64, 17.985], [1.973, 8.143, 18.695], [-2.423, 8.145, 18.727], [-0.228, 11.309, 19.095], [-0.204, 4.224, 19.12], [1.958, 5.686, 19.248], [-2.403, 5.697, 19.297], [4.109, 6.816, 20.243], [-0.21, 6.841, 20.329], [1.98, 3.323, 20.241], [1.948, 10.46, 20.306], [-2.403, 8.002, 21.27], [1.948, 8.023, 21.211], [-0.22, 2.386, 21.206], [-0.231, 9.55, 21.389]]}}], "notes_on_the_results": {"notes": ["in cells 1 and 2 the two interfaces together are rich in the semiconductor's anions, as the search could choose among a face's endings and add atoms; a real contact with fewer to draw on could have another barrier", "at electron barriers under 0.16 eV the Fermi level is inside r²SCAN's own conduction band, whose electrons may hold the barrier up", "in 1 of its 2 cells the two crystals have mixed, so the interface isn't abrupt: the barrier there is that of the mixed layer found, and not of the contact's own crystal and face, and the interface energy includes the heat of that reaction, as far as this thin cell and short search let it go", "the search could add or remove atoms at the chemical potentials given, as if from a reservoir, and the interface energy includes what that gained; had the two crystals been their only source, with pure elements left over, the same cells would give 1.24 J/m², or less if those elements reacted in turn", "the calculated gap is 0.2 to 0.4 eV narrower than the measured one"]}, "run_times": ["structure search with the learned potential PET-MAD, 2 runs (100 to 181 atoms): 824 to 897 s each on 16 vCPUs (AMD EPYC).", "r²SCAN relaxation in our DFT code, 2 runs (100 to 181 atoms): 165 to 336 s each on 16 vCPUs (AMD EPYC, Intel Xeon).", "r²SCAN single point in our DFT code (181 atoms): 412 s on 60 vCPUs (AMD EPYC).", "r²SCAN single point in our DFT code (100 atoms): 140 s on 16 vCPUs (AMD EPYC)."]}